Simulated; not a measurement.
{"formula": "Sr2ZrPt4Ga3", "space_group": "P-4m2", "property": "Bader charges", "method": {"name": "r²SCAN, with Bader's analysis of the density", "program": "our DFT code", "known_error": "In our tests on over 100 crystals, our DFT code's and VASP's mean charges of an element differed by 0.01 e in the median, and by about 0.3 e at most, in perchlorates, where our DFT code's match a calculation with all the electrons."}, "notes": ["Sites are numbered by element in the order of the structure's list, and are given only where an element's atoms differ by 0.05 e or more.", "A Bader charge is not an oxidation state: in a salt it's usually smaller, and in an alloy it also counts how the atoms share the space.", "Our own script averages the atoms' charges, and gives any maximum of the density on a bond between two like atoms of a non-metal or metalloid to those atoms.", "Electrons between the atoms, as in an electride, count as an atom's unless the density has a maximum there.", "The values leave out spin–orbit coupling."], "values": {"mean_charges_e": {"Sr": 1.41, "Zr": 1.6, "Pt": -1.34, "Ga": 0.32}, "charges_of_unlike_sites_e": {"Pt1": -0.94, "Pt2": -0.95, "Pt3": -1.73, "Ga1": 0.1, "Ga2": 0.42}, "mean_basin_volumes_Å3": {"Sr": 17.9, "Zr": 15.4, "Pt": 26.5, "Ga": 15.8}}, "structure": {"cell": {"a": 4.294, "c": 11.084}, "sites": [["Sr", "2g", 0, 0.5, 0.265], ["Zr", "1a", 0, 0, 0], ["Pt", "1c", 0.5, 0.5, 0.5], ["Pt", "1d", 0, 0, 0.5], ["Pt", "2g", 0, 0.5, 0.8538], ["Ga", "1b", 0.5, 0.5, 0], ["Ga", "2g", 0, 0.5, 0.6231]], "relaxed_in": "r²SCAN", "starting_structure": "a calculated one from the Alexandria database"}, "ground_state": {"method": "r²SCAN", "program": "our DFT code", "energy_above_hull_meV_per_atom": 46, "magnetic_order": "none"}, "run_times": {"this_property": ["Our DFT code, r²SCAN single point with Bader charges (10 atoms, 432 k-points): 37 s on 4 vCPUs (AMD EPYC)."]}}